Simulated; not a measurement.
{"formula": "Zn3In2Se6", "space_group": "R3", "property": "Raman spectrum", "method": {"name": "harmonic modes at Γ, from force constants by displacements in r²SCAN+rVV10, and Born charges and Raman tensors by perturbation theory in r²SCAN, with Placzek's formula for a powder's areas at 532 nm and 300 K, off resonance", "program": "The DFT code, with our own scripts for the modes, their symmetries and their areas", "known_error": "In our tests on 40 insulators, half of 110 measured Raman lines were met within 1.4%, and nine in ten within 7%; the line of largest area was the one that is measured strongest in 8 of 10 crystals (whose spectra we took from memory), and no efficiency was set against a measured one."}, "notes": ["Strongest means of largest area. Widths aren't calculated, and a narrow line may stand taller.", "Only a few kinds of bond are examined in naming a mode's motion, so it may also stretch others.", "Stability away from Γ wasn't calculated.", "The remaining notes are on the crystal's structure and ground state.", "The gap in r²SCAN+rVV10 is typically 20 to 30% too narrow, by our tests."], "caution": "Some of these results are doubtful; see the notes after them.", "structure": {"cell": {"a": 6.956, "c": 19.848}, "sites": [["Zn", "9b", 0.0016, 0.3139, 0], ["In", "3a", 0, 0, 0.1632], ["In", "3a", 0, 0, 0.4964], ["Se", "3a", 0, 0, 0.2957], ["Se", "3a", 0, 0, 0.6279], ["Se", "3a", 0, 0, 0.9503], ["Se", "9b", 0.0363, 0.3699, 0.456]], "relaxed_in": "r²SCAN+rVV10", "starting_structure": "a calculated one, made by putting other elements into a structure from the Materials Project or the Crystallography Open Database and relaxing it with the learned potential PET-OMat"}, "values": {"lines_allowed_by_symmetry": 20, "strongest_line_cm-1": 133, "strongest_line_percent_of_area": 30, "strongest_line_efficiency_1e-9_per_cm_per_sr": 2000, "total_efficiency_1e-9_per_cm_per_sr": 6500, "lines": [{"frequency_cm-1": 46, "symmetry": "E", "area_percent_of_strongest": null, "kinetic_energy_and_motion": "Se 47%, Zn 26%, In 26%"}, {"frequency_cm-1": 58, "symmetry": "A", "area_percent_of_strongest": 10, "kinetic_energy_and_motion": "In 55%, Se 33%"}, {"frequency_cm-1": 66, "symmetry": "E", "area_percent_of_strongest": 5, "kinetic_energy_and_motion": "Se 45%, Zn 44%"}, {"frequency_cm-1": 71, "symmetry": "A", "area_percent_of_strongest": 39, "kinetic_energy_and_motion": "Se 59%, In 23%, Zn 18%"}, {"frequency_cm-1": 85, "symmetry": "E", "area_percent_of_strongest": 22, "kinetic_energy_and_motion": "Se 44%, In 35%, Zn 21%"}, {"frequency_cm-1": 95, "symmetry": "E", "area_percent_of_strongest": 3, "kinetic_energy_and_motion": "Zn 52%, Se 33%, In 16%"}, {"frequency_cm-1": 133, "symmetry": "A", "area_percent_of_strongest": 100, "kinetic_energy_and_motion": "Se 72%, Zn 20%"}, {"frequency_cm-1": 153, "symmetry": "A", "area_percent_of_strongest": "<1", "kinetic_energy_and_motion": "Zn 83%; stretches Zn–Se"}, {"frequency_cm-1": 168, "symmetry": "E", "area_percent_of_strongest": 3, "kinetic_energy_and_motion": "Se 82%; stretches Zn–Se"}, {"frequency_cm-1": 175, "symmetry": "A", "area_percent_of_strongest": 87, "kinetic_energy_and_motion": "Se 47%, Zn 45%"}, {"frequency_cm-1": 178, "symmetry": "E", "area_percent_of_strongest": 11, "kinetic_energy_and_motion": "Se 67%, Zn 30%; stretches Zn–Se"}, {"frequency_cm-1": 185, "symmetry": "A", "area_percent_of_strongest": 5, "kinetic_energy_and_motion": "Se 73%, Zn 17%"}, {"frequency_cm-1": 193, "symmetry": "E", "area_percent_of_strongest": 4, "kinetic_energy_and_motion": "Se 59%, Zn 40%; stretches Zn–Se"}, {"frequency_cm-1": 195, "symmetry": "A", "area_percent_of_strongest": 3, "kinetic_energy_and_motion": "Se 91%"}, {"frequency_cm-1": 200, "symmetry": "A", "area_percent_of_strongest": 2, "kinetic_energy_and_motion": "Se 65%, In 28%"}, {"frequency_cm-1": 208, "symmetry": "E", "area_percent_of_strongest": 3, "kinetic_energy_and_motion": "Se 56%, In 43%"}, {"frequency_cm-1": 208, "symmetry": "A", "area_percent_of_strongest": 5, "kinetic_energy_and_motion": "Se 67%, In 29%"}, {"frequency_cm-1": 222, "symmetry": "E", "area_percent_of_strongest": 15, "kinetic_energy_and_motion": "Se 64%, In 36%"}, {"frequency_cm-1": 231, "symmetry": "A", "area_percent_of_strongest": 12, "kinetic_energy_and_motion": "Zn 68%, Se 31%; stretches Zn–Se"}, {"frequency_cm-1": 238, "symmetry": "E", "area_percent_of_strongest": 3, "kinetic_energy_and_motion": "Se 50%, Zn 49%; stretches Zn–Se"}], "optical_modes_by_where_symmetry_allows_them": {"Raman and infrared": "10A + 10E"}, "mean_electronic_permittivity": 6.7}, "ground_state": {"method": "r²SCAN+rVV10", "program": "dft", "energy_above_hull_meV_per_atom": 19, "magnetic_order": "none"}, "notes_on_the_results": {"notes": ["Its lines under 50 cm⁻¹ aren't counted among the strongest, in the shares or in the efficiencies. They lie close to the laser's own line, and their areas go nearly as the inverse square of an unsure frequency. As calculated, and in percent of the strongest line above 50 cm⁻¹, the area is 3 at 46 cm⁻¹.", "The line at 175 cm⁻¹ is 87% as strong as the strongest, so a small error could make them change places.", "In the vibration at 133 cm⁻¹, with the largest move of an atom taken as 0.1 Å, the first-order changes of length include +0.01 to +0.04 Å for Zn–Se (2.39 to 2.52 Å long, and changing most at 2.52) and +0.01 to +0.05 Å for In–Se (2.58 to 2.63 Å long, and changing most at 2.63).", "For the three strongest lines above 50 cm⁻¹, the sites with at least 15% of the kinetic energy are: Se4 (50%), Se3 (22%) and Zn (20%) in the A line at 133 cm⁻¹; Zn (45%) and Se4 (31%) in the A line at 175 cm⁻¹; Se3 (33%), In2 (19%), Se4 (18%) and Zn (18%) in the A line at 71 cm⁻¹. An element's sites are numbered in the structure's order.", "With a least direct gap of only 1.39 eV in r²SCAN+rVV10, the Raman strengths are rough, and in our test a gap of 1.2 eV gave ZnO the wrong strongest line. They grow fast as a gap narrows, so any error in the gap shows in them, and a laser of 2.33 eV that is near the real gap, or above it, gives other strengths, by resonance.", "Polar modes are given at their transverse frequencies, with only the Raman area that is scattered within about 15 cm⁻¹ of those. Their longitudinal and oblique waves scatter at other frequencies, up to 251 cm⁻¹, and are left out of the lines, the total and the shares."]}, "run_times": {"this_property": ["r²SCAN+rVV10 finite-difference Γ-point phonons with their ground state (11 atoms, 98 k-points): 2.8 min on 16 vCPUs (AMD EPYC).", "r²SCAN DFPT permittivity and Born charges with their ground state (11 atoms, 98 k-points, further k-points of its own for the field's response): 61 s on 16 vCPUs (AMD EPYC).", "r²SCAN DFPT Raman tensors and χ⁽²⁾ with their ground state (11 atoms, 4×4×4 k-mesh, 7×7×7 k-mesh for the density and further k-points of its own for the field's response): 13 min on 16 vCPUs (Intel Xeon).", "Together these used 4.4 vCPU-hours."]}}